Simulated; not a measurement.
{"material": "amorphous Ta₉₄Nb₆ oxide", "family": "optical oxide films and glasses", "design": {"base": "Ta", "second": "Nb", "second_percent": 6, "third": null, "third_percent": 0, "fourth": null, "fourth_percent": 0}, "nominal_atomic_percent": {"Nb": 1.71, "O": 71.43, "Ta": 26.86}, "method": "One cell of this glass, which learned potentials quenched from the melt and DFT then relaxed. One cell's values scatter about the glass's. Springs kept the hot anions from pairing. So fast a quench leaves more disorder than a real glass has, and the composition may really crystallise or unmix. VASP then calculated the cells in r²SCAN+rVV10 at one k-point, without spin. A cell counts as relaxed if no force is over 0.15 eV/Å. A learned potential proposes how the ions follow a strain or a field, and directions in which it slides are pinned. That can leave one cell's modulus a fifth too high. The moduli are Voigt's averages, an upper bound. Neighbours are counted within 1.32 times the cation's usual distance to its three nearest anions, and their means are over the cations. The mean bond length averages each kind of bond's median. The formation energy is from the elements' crystals and molecules, whose runs had their own cutoff and k-meshes, with no correction. The electrons' responses are plain r²SCAN's. The spectrum is of independent electrons on a finer mesh, with the empty bands raised by HSE06's shift. Tauc's line is fitted where α is 30,000 to 200,000 per cm, and no gap is given where it ends well below the cells' lowest transitions. The index is at 633 nm, from ε∞ in a finite field, with that spectrum's dispersion.", "check_against_measurements": {"summary": "Against measurements on dense films and bulk glasses of oxides and oxynitrides, this method's mean error, and its root-mean-square error in a change, were: density 1% low and 5% (45 cases); Young's modulus 18% low and 21% (29 cases); index 1% high and 3% (34 cases); dielectric constant κ 3% low and 37% (76 cases); Tauc gap 13% low and 23% (31 cases, and 1 with no value). Over amorphous materials of all sorts, they were 1% high and 2% for 50 bond lengths, and 1% high and 13% for 53 coordination numbers. No formation energy or thermal conductivity was compared.", "properties": {"density": {"bar": "met", "least_change_taken_as_resolved": "12%"}, "Young's modulus": {"bar": "missed, with an error in a change of 21% (23% among films), against a bar of 11% and 64% for predicting no change", "least_change_taken_as_resolved": "26%"}, "refractive index": {"bar": "missed, with an error in a change of 4.1% among films, against a bar of 3.5% and 19% for predicting no change", "least_change_taken_as_resolved": "7%"}, "dielectric constant κ": {"bar": "missed, with an error in a change of 37% (45% among films), against a bar of 15% and 90% for predicting no change", "least_change_taken_as_resolved": "57%"}, "Tauc gap": {"bar": "missed, with an error in a change of 23%, against a bar of 9% and 39% for predicting no change", "least_change_taken_as_resolved": "26%"}, "mean bond length": {"bar": "missed, with an error in a change of 2.7% among films, against a bar of 2% and 22% for predicting no change", "least_change_taken_as_resolved": "4%"}, "mean coordination number": {"bar": "missed, with an error in a change of 13% (15% among films), against a bar of 10% and 69% for predicting no change", "least_change_taken_as_resolved": "17%"}}}, "atoms_in_the_cell": {"Nb": 2, "O": 70, "Ta": 26}, "density_g_per_cm3": 7.339, "mean_coordination": 5.643, "mean_bond_length_angstrom": 1.964, "formation_energy_ev_per_atom": -3.015, "static_dielectric_constant": 21.091, "refractive_index": 2.12, "tauc_gap_ev": 4.649, "electronic_dielectric_constant": 4.302, "hse06_gap_between_levels_at_gamma_ev": 4.566, "failures": ["It gave no elastic constants. They came out unstable, which this method's noise can cause."], "structure_from_the_learned_potential": {"cubic_cell_side_angstrom": 11.107, "positions_angstrom": {"Nb": [[1.56, 5.813, 6.12], [0.996, 10.017, 3.751]], "O": [[2.566, 7.028, 0.757], [3.399, 6.546, 3.643], [7.771, 5.505, 5.772], [5.109, 5.253, 5.755], [8.654, 8.868, 9.723], [7.807, 7.073, 0.969], [1.911, 8.52, 3.12], [10.982, 7.039, 1.916], [5.553, 5.27, 0.069], [11.074, 3.191, 9.229], [0.695, 2.633, 3.322], [9.259, 7.933, 6.107], [0.309, 4.455, 0.552], [10.074, 9.453, 0.916], [6.388, 8.458, 4.862], [6.74, 0.951, 2.96], [0.853, 4.918, 7.504], [0.284, 6.478, 4.891], [3.126, 2.316, 2.167], [7.823, 9.271, 2.578], [6.049, 7.699, 10.126], [10.277, 9.063, 3.653], [8.82, 6.725, 3.437], [5.921, 6.188, 3.534], [9.86, 4.419, 5.134], [3.074, 3.677, 8.449], [7.457, 1.26, 8.474], [5.496, 2.725, 9.823], [4.702, 0.651, 1.427], [8.301, 10.429, 4.953], [2.954, 3.779, 0.084], [6.809, 3.276, 6.633], [3.97, 8.588, 5.262], [6.839, 3.167, 3.785], [7.747, 4.506, 1.939], [0.82, 2.531, 6.28], [1.603, 9.618, 8.069], [5.752, 10.901, 5.371], [9.392, 5.966, 10.33], [9.088, 2.117, 5.953], [9.657, 0.322, 10.081], [9.522, 10.464, 7.524], [3.52, 9.062, 10.232], [9.148, 0.894, 1.629], [0.559, 9.155, 5.724], [6.331, 2.455, 1.067], [5.124, 9.633, 2.963], [4.069, 0.498, 9.846], [7.748, 6.527, 8.286], [8.459, 3.854, 9.025], [4.358, 2.838, 4.365], [1.181, 10.623, 10.714], [4.928, 4.244, 2.37], [5.705, 4.753, 8.455], [2.364, 7.337, 6.767], [6.876, 10.915, 10.546], [5.024, 7.444, 1.578], [1.851, 1.175, 8.55], [2.604, 4.591, 5.228], [2.366, 10.61, 4.939], [0.543, 1.898, 0.638], [3.659, 6.168, 9.638], [5.468, 7.534, 7.233], [6.895, 9.824, 7.803], [8.976, 3.054, 0.404], [3.957, 10.023, 7.394], [1.879, 4.872, 2.583], [9.218, 2.672, 3.561], [10.799, 0.304, 4.848], [0.724, 11.0, 2.265]], "Ta": [[6.316, 5.942, 7.108], [1.558, 3.208, 1.62], [4.991, 2.272, 2.656], [4.278, 7.507, 10.858], [6.762, 10.354, 3.761], [8.253, 10.682, 9.035], [4.137, 4.353, 9.929], [4.896, 7.919, 3.67], [1.671, 6.743, 2.299], [1.38, 2.901, 8.061], [2.44, 9.259, 6.363], [10.67, 0.244, 0.622], [6.956, 3.045, 8.495], [5.497, 0.987, 10.919], [8.08, 2.454, 2.034], [2.46, 10.578, 9.439], [9.451, 6.344, 5.062], [7.914, 7.236, 10.02], [10.755, 2.185, 4.818], [8.063, 3.484, 5.18], [5.584, 9.441, 6.547], [9.374, 8.26, 2.135], [10.01, 4.19, 10.488], [4.257, 4.775, 4.192], [6.446, 5.754, 1.675], [9.783, 9.764, 5.834]]}}, "structure_relaxed_by_dft": {"cubic_cell_side_angstrom": 11.079, "positions_angstrom": {"Nb": [[1.565, 5.826, 6.055], [0.98, 9.953, 3.706]], "O": [[2.591, 6.941, 0.813], [3.326, 6.563, 3.712], [7.793, 5.502, 5.705], [5.086, 5.155, 5.7], [8.672, 8.81, 9.634], [7.787, 7.067, 0.944], [1.895, 8.468, 3.039], [10.927, 7.002, 1.929], [5.514, 5.28, 0.061], [11.078, 3.296, 9.248], [0.684, 2.65, 3.319], [9.245, 7.895, 6.076], [0.402, 4.57, 0.687], [10.062, 9.424, 0.867], [6.357, 8.429, 4.796], [6.653, 0.963, 2.98], [0.756, 4.951, 7.391], [0.341, 6.455, 4.722], [3.118, 2.208, 2.09], [7.789, 9.273, 2.527], [6.032, 7.692, 10.092], [10.229, 9.033, 3.622], [8.722, 6.736, 3.39], [5.824, 6.138, 3.525], [9.861, 4.419, 5.013], [3.053, 3.776, 8.372], [7.284, 1.254, 8.664], [5.391, 2.756, 9.831], [4.746, 0.62, 1.313], [8.261, 10.4, 4.916], [2.902, 3.771, 0.073], [6.888, 3.366, 6.704], [3.94, 8.598, 5.254], [6.836, 3.181, 3.796], [7.714, 4.512, 1.958], [0.872, 2.49, 6.276], [1.532, 9.693, 8.04], [5.724, 10.859, 5.37], [9.431, 5.999, 10.324], [9.147, 2.165, 6.028], [9.637, 0.336, 10.024], [9.452, 10.456, 7.482], [3.46, 9.038, 10.232], [9.085, 0.871, 1.596], [0.547, 9.082, 5.686], [6.392, 2.415, 1.01], [5.04, 9.647, 2.962], [4.179, 0.432, 9.717], [7.727, 6.423, 8.257], [8.386, 3.818, 9.26], [4.314, 2.785, 4.28], [1.223, 10.664, 10.706], [4.919, 4.203, 2.304], [5.656, 4.751, 8.449], [2.357, 7.336, 6.78], [6.913, 10.707, 10.582], [5.029, 7.448, 1.594], [1.891, 1.263, 8.606], [2.612, 4.537, 5.288], [2.329, 10.575, 4.909], [0.496, 1.939, 0.625], [3.624, 6.197, 9.6], [5.489, 7.465, 7.135], [6.856, 9.8, 7.79], [9.102, 3.118, 0.567], [3.927, 9.972, 7.418], [2.115, 4.78, 2.668], [9.18, 2.547, 3.622], [10.771, 0.266, 4.855], [0.678, 10.998, 2.265]], "Ta": [[6.305, 5.851, 7.031], [1.567, 3.172, 1.634], [4.978, 2.234, 2.578], [4.254, 7.499, 10.834], [6.714, 10.313, 3.732], [8.21, 10.622, 9.031], [4.093, 4.368, 9.904], [4.831, 7.914, 3.655], [1.645, 6.642, 2.328], [1.384, 2.955, 8.043], [2.393, 9.245, 6.364], [10.632, 0.244, 0.594], [6.908, 3.083, 8.574], [5.595, 0.939, 10.804], [8.071, 2.454, 2.055], [2.482, 10.596, 9.397], [9.463, 6.352, 4.974], [7.891, 7.197, 9.963], [10.753, 2.146, 4.841], [8.086, 3.489, 5.171], [5.54, 9.4, 6.536], [9.323, 8.227, 2.074], [10.074, 4.253, 10.569], [4.19, 4.731, 4.12], [6.408, 5.754, 1.673], [9.745, 9.741, 5.799]]}}, "run_times": ["melt and quench on the learned potential PET-MAD-S 1.6 (with VASP's single points, to correct its pressure), 6 runs (98 atoms): 3,776 to 5,488 s each on 4 vCPUs (AMD EPYC, Intel Xeon).", "r²SCAN+rVV10 relaxation in VASP, 6 runs (98 atoms): 1,026 to 2,100 s each on 16 vCPUs (AMD EPYC, Intel Xeon).", "r²SCAN response to a field in VASP, 4 runs (98 atoms): 1,616 to 3,317 s each on 16 vCPUs (AMD EPYC, Intel Xeon).", "r²SCAN+rVV10 force constants in VASP, 4 runs (98 atoms): 518 to 775 s each on 16 vCPUs (AMD EPYC, Intel Xeon).", "r²SCAN+rVV10 elastic constants in VASP, 5 runs (98 atoms): 832 to 1,442 s each on 16 vCPUs (AMD EPYC, Intel Xeon).", "HSE06 levels in VASP, 4 runs (98 atoms): 259 to 470 s each on 16 vCPUs (AMD EPYC).", "r²SCAN optical spectrum in VASP, 4 runs (98 atoms): 761 to 1,082 s each on 16 vCPUs (AMD EPYC).", "r²SCAN+rVV10 elastic constants in VASP, with no result: 1,642 s on 16 vCPUs (AMD EPYC)."]}